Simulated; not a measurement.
{"formula": "LaIrAuSn2", "space_group": "P2_1/m", "property": "Mössbauer parameters", "of": {"nucleus": "119Sn"}, "method": {"name": "r²SCAN", "program": "dft", "known_error": "In our tests its isomer shifts missed 27 measured ones by 0.12 mm/s on average, and its splittings were typically a quarter off, and too large for tin(II)."}, "notes": ["The parameters are for atoms at rest. Velocities are for the γ ray of 23.87 keV. The splitting has the sign of eQVzz, for the excited level's tabulated quadrupole moment Q of −132 mb (Stone, IAEA, INDC(NDS)-0833, 2021). A site's number counts its element's sites in the structure's order.", "The isomer shift is against CaSnO₃ or SnO₂, from the density at the nucleus by a straight line that is fitted to the measured shifts of 27 sites. How well it ranks similar crystals hasn't been tested.", "Spin–orbit coupling is left out, which can move the gradients at and beside Ir, Au and Sn. In our tests it moved some heavy elements' by next to nothing, and Bi's in Bi₂Se₃ by over half."], "values": {"sites": {"Sn1": {"isomer_shift_mm_per_s": 1.72, "quadrupole_splitting_mm_per_s": 0.41, "Vzz_1e21_V_per_m2": -4.93, "asymmetry": 0.07, "Vzz_axis": "towards a neighbouring Ir"}, "Sn2": {"isomer_shift_mm_per_s": 1.55, "quadrupole_splitting_mm_per_s": 0.37, "Vzz_1e21_V_per_m2": -4.44, "asymmetry": 0.12, "Vzz_axis": "along c"}}, "mean_isomer_shift_mm_per_s": 1.64}, "structure": {"cell": {"a": 4.653, "b": 4.624, "c": 10.762, "beta": 90.7}, "sites": [["La", "2e", 0.2342, 0.25, 0.2536], ["Ir", "2e", 0.2506, 0.25, 0.6216], ["Au", "2e", 0.7824, 0.25, -0.0007], ["Sn", "2e", 0.2803, 0.25, 0.8597], ["Sn", "2e", 0.7476, 0.25, 0.5009]], "relaxed_in": "r²SCAN", "starting_structure": "a calculated one from the Open Quantum Materials Database"}, "ground_state": {"method": "r²SCAN", "program": "dft", "energy_above_hull_meV_per_atom": 0, "magnetic_order": "none"}, "notes_on_the_results": {"notes": ["By Löwdin's projections, Sn1's valence shell holds 1.47 s and 3.04 p electrons, of which the p orbital along the axis of Vzz holds 0.98 electrons, and the two across it 1.03 each on average; Sn2's valence shell holds 1.34 s and 2.75 p electrons, of which the p orbital along the axis of Vzz holds 0.99 electrons, and the two across it 0.88 each on average. These counts move charge from anions to cations, so they compare only between sites with like neighbours, and to about 0.03 electron. In our tests an imbalance of under 0.2 electron followed the gradient poorly. In a few test crystals an s electron was worth about +3.6 mm/s of shift, and a p electron −0.4."]}, "run_times": {"this_property": ["r²SCAN single point with electric field gradients, 2 runs (10 atoms): 24 s (784 k-points) and 48 s (1,690 k-points) on 16 vCPUs (AMD EPYC).", "r²SCAN single point (10 atoms, 384 k-points): 20 s on 16 vCPUs (AMD EPYC).", "Together these used 25 vCPU-minutes."]}}